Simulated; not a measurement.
{"formula": "Rb2SrZn3F12", "space_group": "R-3m", "property": "plasma frequency and Fermi velocity", "method": {"name": "r²SCAN", "program": "The DFT code and BoltzTraP2 26.3.1", "known_error": "In our tests on 28 metals, its plasma frequencies missed the measured ones by 13% in the median and were mostly too high, most of all in the magnets Fe and FeSn, at 1.7 and 2.6 times the measured."}, "notes": ["BoltzTraP2 interpolated the bands from 595 irreducible k-points. The sums over the Fermi surface are at 300 K, without spin–orbit coupling. The plasma frequency is Drude's, unscreened. All electrons are taken to have one mean free path λ, which isn't calculated. Correlations that make electrons heavier are left out.", "These are the figures of the magnetic order that is given, and can change much with that order.", "The remaining notes are on the crystal's structure and ground state.", "Without a U, r²SCAN can turn an insulating oxide or halide with moments into a metal.", "r²SCAN can give a metal moments that are too large, or that the real one lacks, and can choose the wrong order."], "caution": "The crystal's structure or ground state is in some doubt; see the notes after the results.", "structure": {"cell": {"a": 7.513, "c": 16.692}, "sites": [["Rb", "6c", 0, 0, 0.3917], ["Sr", "3a", 0, 0, 0], ["Zn", "9d", 0.5, 0, 0.5], ["F", "18h", 0.1258, 0.8742, 0.1491], ["F", "18h", 0.1528, 0.8472, 0.7211]], "relaxed_in": "r²SCAN", "starting_structure": "a calculated one from the Alexandria database"}, "values": {"plasma_frequency_eV": 1.22, "rms_fermi_velocity_1e5_m_per_s": 1.94, "resistivity_times_mean_free_path_1e-16_ohm_m2": 66.3, "lowest_plasma_frequency_eV": 0.24, "highest_plasma_frequency_eV": 1.49, "resistivity_times_mean_free_path_along_best_axis_1e-16_ohm_m2": 44.9, "resistivity_times_mean_free_path_along_worst_axis_1e-16_ohm_m2": null, "spin_polarisation_of_current_percent": -100}, "ground_state": {"method": "r²SCAN", "program": "dft", "energy_above_hull_meV_per_atom": 19, "magnetic_order": "ferromagnetic", "kind_of_order_is_decided_in_this_method": false}, "notes_on_the_results": {"notes": ["The plasma frequency is 1.49 eV in the ab plane and 0.24 along c, with a root mean square of 1.22.", "The resistivity times λ is 44.9 × 10⁻¹⁶ Ω m² in the ab plane and 1400 along c, with a harmonic mean of 66.3. A product of over 999 isn't given as a value, since it is only rough, and the k-mesh's noise can make it far too low.", "The mean plasma frequency is 0.00 eV for the majority spin and 1.22 eV for the minority spin, which add in squares. In these sums the two spins have 0.00 and 0.23 states per eV and atom. With one relaxation time, the current's spin polarisation is 100%, in favour of the minority spin.", "The remaining notes are on the crystal's structure and ground state.", "The magnetic order is undecided, since the lowest states are too close to rank with confidence.", "The ground state's Fermi level lies about 0.3 eV below a gap of about 5.9 eV, with 2 holes between them for every 18 atoms."]}, "run_times": {"this_property": ["r²SCAN single point with band energies, 8 runs (18 atoms, 400 k-points, spin-polarised): from 24 s (bands at 231 k-points) to 88 s (bands at 320 k-points) on 16 vCPUs, summing to 5.2 min.", "BoltzTraP2, band interpolation and Boltzmann transport, 4 runs (18 atoms, 7 bands): from 3 s (44 irreducible k-points) to 4 s (595 irreducible k-points) on 4 vCPUs (Intel Xeon), summing to 14 s.", "Together these used 84 vCPU-minutes."]}}